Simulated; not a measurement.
{"formula": "InGaCrF6", "space_group": "C2", "property": "band gap and magnetic moments under pressure", "method": {"name": "r²SCAN+U (U = 1 eV on Cr), from cells of slightly less and more volume with the shape and atoms relaxed, at 0 K", "program": "dft", "known_error": "In our tests of r²SCAN on nine mostly stiff crystals without moments, the gap's dE/d ln V was on average 1.0 eV from the measured one and its dE/dP 7 meV per GPa, though a soft crystal's error per GPa can be many times that, and those tests say nothing of a magnet's slopes."}, "notes": ["The remaining notes are on the crystal's structure and ground state.", "In our tests on five chlorides and bromides, the gap in r²SCAN with a U was up to 1.5 eV too narrow. We have tested no fluoride, whose gap may be several eV too narrow.", "r²SCAN+U can choose the wrong magnetic order, or give one to a crystal that really has none."], "caution": "Some of these results are doubtful; see the notes after them.", "values": {"gap_slope_with_pressure_meV_per_GPa": -4.1, "gap_slope_with_log_volume_eV": 0.12, "least_direct_gap_slope_with_log_volume_eV": 0.02, "log_moment_slope_with_log_volume": 0.01, "hydrostatic_bulk_modulus_GPa": 29.5}, "structure": {"cell": {"a": 5.627, "b": 9.039, "c": 5.871, "beta": 91.45}, "sites": [["In", "2a", 0, 0, 0], ["Ga", "2b", 0, 0.3231, 0.5], ["Cr", "2b", 0, 0.6612, 0.5], ["F", "4c", 0.1215, 0.4872, 0.679], ["F", "4c", 0.1396, 0.1883, 0.7028], ["F", "4c", 0.2057, 0.8135, 0.6584]], "relaxed_in": "r²SCAN+U (U = 1 eV on Cr)", "starting_structure": "a calculated one from the Alexandria database"}, "ground_state": {"method": "r²SCAN+U", "program": "dft", "energy_above_hull_meV_per_atom": 84, "band_gap_eV": 2.14, "magnetic_order": "ferromagnetic", "kind_of_order_is_decided_in_this_method": false}, "notes_on_the_results": {"notes": ["With 2% less and more volume (steps of 0.02 in ln V), and the shape and atoms relaxed, in the same magnetic order, the pressure changes by +0.63 and −0.55 GPa, which is a bulk modulus of 29.5 GPa. Each 1% of volume changes a by 0.13%, b by 0.14% and c by 0.73%, and the angles too.", "The r²SCAN+U gap changes by −4 meV when squeezed and by +1 meV when stretched, so dE/d ln V is 0.12 eV and dE/dP is −4.1 meV per GPa. The two sides differ, so that slope is rough.", "The least direct gap changes by −2 meV when squeezed and by −1 meV when stretched, so its dE/d ln V is 0.02 eV and its dE/dP is −0.8 meV per GPa. The two sides differ, so that slope is rough.", "The integral of the spin density's size, which is 0.45 μB per atom, changes by −0.02% when squeezed and by +0.02% when stretched, so d ln m/d ln V is 0.01. The net moment doesn't change.", "A slope of under 1 eV in the volume is within the method's error, so even its sign is unsure.", "The remaining notes are on the crystal's structure and ground state.", "The magnetic order is undecided, since the lowest states are too close to rank with confidence.", "The gap depends on the order: in r²SCAN+U and on the same k-points, another state, with opposed spins and no net moment, has a gap that is 0.11 eV wider."]}, "run_times": {"this_property": ["r²SCAN+U relaxation in a fixed cell, 9 runs (9 atoms, 256 k-points, spin-polarised): from 17 s (1 step) to 41 s (5 steps) on 16 vCPUs (AMD EPYC), summing to 4.6 min.", "r²SCAN+U single point with band energies, 3 runs (9 atoms, 256 k-points, bands at 46 k-points, spin-polarised): 14 to 20 s each on 16 vCPUs (AMD EPYC), summing to 52 s.", "Together these used 87 vCPU-minutes."]}}